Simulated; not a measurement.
{"fragment": "CH2OH", "formula": "CH3O", "covered_by": "tmm*, 3 in the cell, or 2.9 a nm²", "abbreviations": {"tmm": "trimethylenemethane, C4H6"}, "face": "Ru(0001)", "about": "Part of a network of reactions for the thermal atomic layer deposition of Ru on itself. The slab was cut from the crystal at rev-vdW-DF2's lattice (a = 2.711, c = 4.276 Å), and is 6.4 Å thick, with its lowest 50% of atoms held. In rev-vdW-DF2's tests of this slab with Cl, CO and an adatom, a finer k-mesh than the energies' moved an energy of adsorption by up to 0.01 eV (0.5%), a wider cell (where the site was the same) by 0.01 eV (0.6%), and more held layers by 0.07 eV (3.3%), where the percentages are of those energies' mean size.", "method": "Plane-wave PAW DFT in our DFT code. rev-vdW-DF2 made the structures and vibrations, from starts that learned potentials proposed, and r²SCAN+rVV10, optB88-vdW and RPBE are single points on those structures. optB88-vdW is close kin to rev-vdW-DF2, so their agreement shows little. RPBE has no dispersion, so it binds large fragments too weakly, to the slab and to each other. A star marks what is adsorbed. Energies are electronic, with no zero-point energy unless they say so. PET-MAD ran with D3 dispersion. The slab is Ru64, with its lowest 32 atoms held, in a cell of 1.02 nm² by 22.5 Å, with a dipole correction. Its k-mesh is 2×2 shifted for structures and 3×3 shifted for energies, which are extrapolated from a Gaussian smearing of 0.2 eV. Each energy had a search for lower electronic states. rev-vdW-DF2's also tested for a magnet, and the other methods have spin only where it found one. In a bond or a structure the slab's atoms are marked (s) and the layer's (l), and z is from the slab's highest atom under the layer alone. Atoms count as bonded within 1.22 times the sum of their covalent radii plus 0.1 Å, and hollows of different stacking aren't told apart. Wavenumbers are with the slab held still, so by the reduced mass the stretch of a bond to one of its atoms is too low, by up to about half where that atom is much the lighter. The layer is held still too, so the stretch of a heavy atom's bond to one of its light atoms can be several times too low. The layer's copies are spectators, and whatever the equation names is added to them. Every structure has that same count, which stay whole on the slab but are arranged anew, and its energy is taken against the layer alone, as its own search arranged it, which needn't be the lowest way. What is added can squeeze the spectators into the rest of a small cell, which can cost more than on a wide face at this coverage. Only a metal atom that is added, bare or in a complex, may bond to spectators, and not if one of its ligands is their like. Any other bond to one counts as another species, and so as another step. Whether such a layer would form, or last at a process's temperature, isn't tested here.", "the_layer_alone_in_rev-vdW-DF2": {"copies_by_their_bonds": {"C to 1 Ru (×3)": 2, "C to 1 Ru (×4)": 1}}, "known_errors": ["Against 9 binding energies of H, O and small molecules on Ru, Rh and Ir, derived from measurements, the mean absolute error was 0.33 eV (29% of the mean size) in rev-vdW-DF2, 0.49 (43%) in r²SCAN+rVV10, 0.33 (29%) in optB88-vdW and 0.29 (25%) in RPBE. In rev-vdW-DF2, all of them were too strong. RPBE's error is mostly that of NH₃ and two alkanes, which it binds too weakly or not at all. In rev-vdW-DF2, 7 differences between them of over 0.2 eV (0.61 on average) were 25% off, and 100% had the right sign. So rev-vdW-DF2 missed our pass mark (0.2 eV and 25%, with differences under 50% off and 85% right in sign). Trends between faces are barely tested. No measured case had a halogen, a precursor or a large ligand, or was on Mo or a compound.", "That check is of clean faces. Among spectators only two values were checked, water's binding among O on Ru and CO's barrier to burning among O on Rh (with 0.44 of a layer, against the measured 0.5), and the mean absolute error was 0.18 eV (20% of the mean size) in rev-vdW-DF2, 0.33 (37%) in r²SCAN+rVV10, 0.18 (21%) in optB88-vdW and 0.27 (30%) in RPBE. These are too few for a pass.", "A lower arrangement may exist. A fragment that is no step's reactant has seldom had such a start.", "Of 161 random states and tops on covered faces, a search twice as long from another seed found one lower by over 0.1 eV for 29 (18%), by 1.12 eV at most, and only a higher one for 25. It found one for 1 of the 2 that had none.", "In 14 random cases with no spin in the narrower cells, VASP's r²SCAN+rVV10 gave the saddles' heights over their two ends within 0.008 eV of this program's on average (1.0% of their mean size), and 0.04 eV at worst."], "search": "The learned potential PET-MAD relaxed 72 starts, and then 32 changes to the lowest. Some were set aside, as it bonded to a spectator (10 starts); a spectator broke up (5 starts). Another learned potential relaxed the lowest again. DFT relaxed 5 of the proposed structures.", "reaction": "CH4(g) + H2O(g) → CH2OH* + 1.5 H2(g)", "its_energy_eV": {"covered": {"rev-vdW-DF2": 1.53, "r²SCAN+rVV10": 1.48, "optB88-vdW": 1.56, "RPBE": 2.91, "range": "1.43 eV, 76% of their mean size (0.08 eV without RPBE)", "signs": "agree"}, "clean": {"rev-vdW-DF2": 0.78, "r²SCAN+rVV10": 0.74, "optB88-vdW": 0.83, "RPBE": 1.71}}, "rise_from_the_clean_face_eV": {"rev-vdW-DF2": 0.75, "r²SCAN+rVV10": 0.74, "optB88-vdW": 0.74, "RPBE": 1.2, "range": "0.46 eV, 54% of their mean size (0.01 eV without RPBE)", "signs": "agree"}, "in_rev-vdW-DF2": {"bonded": "C to 2 Ru; O to 1 Ru", "bonded_on_the_clean_face": "C to 2 Ru; H to 1 Ru; O to 1 Ru", "bonds_to_the_slab_Å": {"C1–Ru(s)": [2.14, 2.44], "O4–Ru(s)": [2.31]}, "own_bonds_Å": {"C1–H2": 1.1, "C1–H3": 1.14, "C1–O4": 1.47, "O4–H5": 0.98}, "bader_charge_e": -0.33, "bader_charges_e": {"C1": 0.14, "H2": 0.03, "H3": -0.02, "O4": -1.02, "H5": 0.54}, "work_function_eV": {"the_layer_alone": 4.04, "with_it": 4.03}, "wavenumbers_cm-1": "176 198 262 285 433 485 563 833 1034 1200 1232 1385 2573 2914 3492", "to_the_nearest_spectators_Å": ["H5–H(l) 1.80", "H2–H(l) 1.85", "O4–H(l) 2.05"], "structure_Å": "C1 0.00 0.00 1.78; H2 -0.29 -0.69 2.59; H3 -0.76 0.84 1.90; O4 1.26 0.66 2.15; H5 1.93 -0.05 2.24; Ru(s) 0.26 -1.08 -0.04; Ru(s) -1.08 1.16 -0.08; Ru(s) 1.65 1.19 -0.07; H(l) 3.68 0.22 2.52; H(l) -1.42 -2.16 2.47; H(l) 0.58 2.55 2.53"}, "run_times": ["a search for a fragment's layers with the learned potential PET-MAD (124 atoms): 1,843 s on 16 vCPUs (AMD EPYC).", "anneals by molecular dynamics, and relaxations with a learned potential, and not DFT (94 atoms): 102 s on one shared H100.", "relaxations with a learned potential, and not DFT, 2 runs (94 to 99 atoms): 1 to 2 s each on one shared H100.", "rev-vdW-DF2 relaxation of a slab in our DFT code, 9 runs (94 to 99 atoms): 78 to 155 s each on 16 vCPUs (AMD EPYC, Intel Xeon).", "rev-vdW-DF2 single point on a slab in our DFT code, with a search for lower electronic states, 5 runs (94 to 99 atoms): 39 to 477 s each on 16 vCPUs (AMD EPYC, Intel Xeon).", "a search for a fragment's poses with the learned potential PET-MAD (69 atoms): 109 s on 16 vCPUs (AMD EPYC).", "a search for a fragment's poses among spectators with the learned potential PET-MAD (99 atoms): 338 s on 16 vCPUs (AMD EPYC).", "r²SCAN+rVV10 single point on a slab in our DFT code, with a search for lower electronic states, 2 runs (94 to 99 atoms): 246 to 462 s each on 16 vCPUs (AMD EPYC, Intel Xeon).", "optB88-vdW single point on a slab in our DFT code, with a search for lower electronic states, 2 runs (94 to 99 atoms): 66 to 74 s each on 16 vCPUs (Intel Xeon).", "RPBE single point on a slab in our DFT code, with a search for lower electronic states, 2 runs (94 to 99 atoms): 52 to 78 s each on 16 vCPUs (Intel Xeon).", "rev-vdW-DF2 force constants of an adsorbate by finite differences in our DFT code (99 atoms): 689 s on 16 vCPUs (Intel Xeon)."]}